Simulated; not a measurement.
{"formula": "MnCrGeF6", "space_group": "Cc", "property": "altermagnetism and spin splitting", "method": {"name": "r²SCAN+U (U = 1.7 eV on Mn and 1 eV on Cr)", "program": "dft", "known_error": "Its classing of a given order agreed with a second analysis for all 137 antiferromagnets in our tests, and r²SCAN overstated the largest splitting by 40% in the one metal that we set against photoemission (Yang et al., arXiv:2405.12575)."}, "notes": ["These values belong to the calculated collinear order, which may well not be the real one, and another order would have others.", "The remaining notes are on the crystal's structure and ground state.", "In our tests on five chlorides and bromides, the gap in r²SCAN with a U was up to 1.5 eV too narrow. We have tested no fluoride, whose gap may be several eV too narrow.", "r²SCAN+U can choose the wrong magnetic order, or give one to a crystal that really has none.", "With a U, an order of the d orbitals can distort a crystal far more than it really does."], "caution": "The crystal's structure or ground state is in some doubt; see the notes after the results.", "values": {"is_altermagnet": true, "largest_spin_moment_within_a_sphere_μB": 4.14, "wave_type": "d", "mean_splitting_in_the_top_1_eV_of_filled_states_eV": 0.012, "mean_splitting_in_the_bottom_1_eV_of_empty_states_eV": 0.068, "largest_splitting_in_those_filled_states_eV": 0.05, "is_clearly_below_other_sorts_of_order": false, "best_other_order_less_best_altermagnet_meV_per_magnetic_atom": -0.1}, "structure": {"cell": {"a": 5.389, "b": 11.081, "c": 9.439, "beta": 95.57}, "sites": [["Mn", "4a", 0, 0.1417, 0], ["Cr", "4a", 0.011, 0.1563, 0.4792], ["Ge", "4a", 0.0416, 0.4998, 0.7294], ["F", "4a", 0.161, 0.0078, 0.4167], ["F", "4a", 0.1866, 0.3839, 0.8641], ["F", "4a", 0.2011, 0.3738, 0.3376], ["F", "4a", 0.327, 0.212, 0.5747], ["F", "4a", 0.3377, 0.4864, 0.6323], ["F", "4a", 0.3456, 0.2069, 0.0568]], "relaxed_in": "r²SCAN+U (U = 1.7 eV on Mn and 1 eV on Cr)", "starting_structure": "a calculated one from the Alexandria database"}, "ground_state": {"method": "r²SCAN+U", "program": "dft", "energy_above_hull_meV_per_atom": 163, "magnetic_order": "antiferromagnetic", "kind_of_order_is_decided_in_this_method": false}, "notes_on_the_results": {"notes": ["In the calculated order, spins are opposed in all of the Cr–Mn pairs at 3.31 Å and in all at 3.45 Å. The real crystal's pattern can be another.", "It is an altermagnet, of d-wave type. No translation or inversion takes one spin's atoms to the other's, but a glide reflection does. So the two spins' bands are split, with a sign that changes across two surfaces through Γ. Of the orders that were searched, the best that isn't an altermagnet lies within 0.5 meV per Mn or Cr atom of it, which is too close to rank. That compares the best order of each sort on the structure and k-points of the search's rougher runs, and so leaves out what each gains by relaxing. An order that alternates from cell to cell is no altermagnet. For each of the 5 distinct ways to double the cell, the one that is most like this order was also run, with no atom moved from this order's own relaxed structure. The lowest of those, which alternates across the (001) planes, lies within 0.5 meV per Mn or Cr atom of it, which is too close to rank. The energy that is given for the best other order counts the lowest of the doubled cells too.", "The splittings leave out spin–orbit coupling, and are between each band and the same band of the other spin at its k-point. A mean splitting is over a mesh of 251 k-points that is skewed to keep off the planes where symmetry allows no splitting. The largest splitting found in the top 1 eV of the filled states is 0.050 eV, between −0.94 and −0.89 eV from the valence top, at a point near k = (0.33, 0.5, 0.08). Bands are paired in order of energy, which understates a splitting where they cross. Here k is in the reciprocal axes of the conventional cell.", "Its class and wave type belong to the distorted crystal, and can be others in space group P-31c, with which the relaxation began.", "The remaining notes are on the crystal's structure and ground state.", "The crystal's relaxation moved far from the starting structure.", "The crystal's relaxation began in space group P-31c with 18 atoms in the primitive cell, and didn't keep that symmetry.", "The magnetic order is undecided, since the lowest states are too close to rank with confidence.", "The gap depends on the order: in r²SCAN+U and on the same k-points, another state, with a net moment of 1.0 μB per formula unit, has a gap that is 0.08 eV narrower."]}, "run_times": {"this_property": ["r²SCAN+U single point with band energies (18 atoms, 160 k-points, bands at 125 k-points, spin-polarised): 66 s on 16 vCPUs (AMD EPYC).", "r²SCAN+U single point, 6 runs (spin-polarised): from 30 s (18 atoms, 96 k-points) to 71 s (36 atoms, 48 k-points) on 16 vCPUs (AMD EPYC), summing to 4.2 min.", "Together these used 85 vCPU-minutes."]}}